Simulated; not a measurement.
{"property": "XPS core-level shifts at a defect", "host": "crystalline InGaZnO₄, with Ga and Zn ordered in rows", "formula": "InGaZnO4", "space_group": "P2/m", "defect": "F on a site of O", "symbol": "F_O(+1)", "charge": 1, "series": ["Core-level shifts of the host's atoms around a guest on a site of O in crystalline InGaZnO₄, with Ga and Zn ordered in rows"], "method": "Every value is calculated by DFT, and not measured, in the plane-wave PAW program VASP 6.6.1. The cell has 168 sites, on a lattice from r²SCAN in our DFT code, with one mean-value k-point, a cutoff of 410 eV, a finer grid for the density than usual and the PAW files F, Ga_d_GW, In_d, O and Zn. The start is the lowest state of this charge in an earlier search of many sites, shapes and spins, in r²SCAN and HSE06. Its relaxation is in the meta-GGA r²SCAN, as a closed shell. That state's bonds, charges and core levels are used to choose at most three atoms, within 5.5 Å of the defect. On that structure, r²SCAN, the screened hybrid HSE06 and the GGA PBEsol give each one's binding energy as the difference of two total energies (ΔSCF), without and with a whole core hole. Its electron leaves the cell, the valence electrons relax, and the atoms and the other core electrons are held. The hole has no spin, and there is no spin–orbit coupling. Such an energy holds a constant of the PAW file, so only its shift is given, from a reference in the same supercell. Our own code aligns each cell with the perfect one by its far atoms' core levels, and takes out the potential of a charged defect's images, as Kumagai and Oba's point charges (Phys. Rev. B 89, 195205) in the crystal's calculated static permittivity. Bader charges are from critic2, with the smooth valence density summed in the whole density's basins, so they can differ from all-electron ones. The warm-ups start from neutral atoms' density, which in a charged cell draws a harmless warning from VASP's mixer (BRMIX).", "definitions": "A positive shift is to a higher binding energy. It's that between two peaks of one sample, with one Fermi level, in the limit of few defects. A defect that moves the Fermi level also moves all the peaks together, which isn't counted. A charged defect's own potential is counted, with no screening by free carriers or by a nearby defect of the other sign. The initial-state part is from the Kohn–Sham core level in the ground state, and the screening part is the rest, which is negative where the electrons screen the hole better than at the reference. The final state is the one that an SCF with a closed shell reached, and there are no satellites, widths or intensities. Few atoms lie beside a dilute defect, so a shift doesn't show that its peak could be seen. A small v is a vacancy.", "lab_check": "This method missed its lab check, whose mark was a mean miss of 25%. On 36 shifts of a host's atom with one or two known bonds changed, r²SCAN's mean miss was 0.63 eV, or 56% of the measured shifts' mean size (59% in HSE06 and 52% in PBEsol). Of the 34 that were measured at 0.3 eV or more, it gave 33 the right sign and 1 almost no shift, but it gave the smaller shift of Si–H in silicon the wrong sign. All are lines of O, C, Si, Ge or As, so no metal's line was checked, and none was measured at a lone defect in a bulk crystal. They are of the same bond at a surface, at an interface or in a film, where its strain, screening and charge differ. Our shift was too large in 13 of the 14 where our defect was charged (mostly O–H), and too small in 15 of the 22 where it was neutral. On 6 shifts between two forms of a guest, mostly in heavily doped or implanted samples, r²SCAN's mean miss was 2.55 eV (89%), with every sign right. Most of that miss is from two shifts in SiO₂ between forms of opposite charge, which it made about 2.5 times too large.", "known_error": "In our tests in r²SCAN, a cell about twice as large moved 35 shifts at 16 charged defects by a mean 0.02 eV (1.5% of their mean size) and at most 0.08, and 12 shifts at 6 neutral ones by a mean 0.04 eV (6%) and at most 0.15, at a deep defect in silicon. A cutoff of 600 eV with harder PAW files for the light elements moved 20 shifts by a mean 0.01 eV (0.7%). Like atoms' core levels in the perfect cells differ by up to 0.04 eV, and mostly by under 0.01, so a shift of under 0.1 eV means little. Searching 61 defects again, with three times the random moves, found a lower state at 7 of their 183 stable charges (4%).", "notes": ["F's own line isn't given, as this defect is the reference for F's other forms in this crystal."], "lines": [{"line": "In 3d", "atom": "In4", "which": "the In whose bonds the defect changes most, or one of several such, which is on or near a site of its own, 2.3 Å from the nearest part of the defect", "neighbours_in_r²SCAN": "5 O at 2.12 to 2.21 Å and 1 F at 2.31 Å", "Bader_charge_in_r²SCAN_e": 1.95, "against": "the line of In on the same kind of site in the perfect crystal", "shift_eV": {"r²SCAN": 0.63, "HSE06": 0.65, "PBEsol": 0.6}, "shift_from_the_mean_line_of_all_its_sites_eV": {"r²SCAN": 0.61, "HSE06": 0.63, "PBEsol": 0.58}, "agreement_between_methods": "The three methods agree on the sign. They span 0.05 eV, or 8% of their mean size.", "parts_in_r²SCAN_eV": {"initial_state": 0.61, "screening": 0.02}, "alignment_and_images_included_in_r²SCAN_eV": 0.26, "reference_sites_in_r²SCAN": [{"is_this_atom's": true, "share": 0.5, "neighbours": "6 O at 2.17 to 2.23 Å", "Bader_charge_e": 1.94, "shift_from_the_mean_eV": -0.03}, {"share": 0.5, "neighbours": "6 O at 2.15 to 2.21 Å", "Bader_charge_e": 1.94, "shift_from_the_mean_eV": 0.03}]}, {"line": "O 1s", "atom": "O6", "which": "of the O at and around the defect, the one with the largest initial-state shift, which is on or near a site of its own, 2.8 Å from the nearest part of the defect", "neighbours_in_r²SCAN": "1 Zn at 2.02 Å and 3 In at 2.13 to 2.19 Å", "Bader_charge_in_r²SCAN_e": -1.27, "against": "the line of O on the same kind of site in the perfect crystal", "shift_eV": {"r²SCAN": 0.58, "HSE06": 0.6, "PBEsol": 0.56}, "shift_from_the_mean_line_of_all_its_sites_eV": {"r²SCAN": 0.35, "HSE06": 0.36, "PBEsol": 0.32}, "agreement_between_methods": "The three methods agree on the sign. They span 0.04 eV, or 7% of their mean size.", "parts_in_r²SCAN_eV": {"initial_state": 0.59, "screening": -0.01}, "alignment_and_images_included_in_r²SCAN_eV": 0.26, "reference_sites_in_r²SCAN": [{"share": 0.25, "neighbours": "2 Ga at 1.88 to 2.15 Å and 2 Zn at 1.97 to 1.98 Å", "Bader_charge_e": -1.3, "shift_from_the_mean_eV": 0.07}, {"share": 0.25, "neighbours": "2 Ga at 1.89 to 1.90 Å and 2 Zn at 1.99 to 2.34 Å", "Bader_charge_e": -1.3, "shift_from_the_mean_eV": 0.27}, {"is_this_atom's": true, "share": 0.25, "neighbours": "1 Zn at 1.98 Å and 3 In at 2.15 to 2.17 Å", "Bader_charge_e": -1.28, "shift_from_the_mean_eV": -0.24}, {"share": 0.25, "neighbours": "1 Ga at 1.94 Å and 3 In at 2.21 to 2.23 Å", "Bader_charge_e": -1.3, "shift_from_the_mean_eV": -0.1}]}, {"line": "Zn 2p", "atom": "Zn2", "which": "the Zn whose bonds the defect changes most, or one of several such, which is on or near a site of its own, 2.2 Å from the nearest part of the defect", "neighbours_in_r²SCAN": "4 O at 1.94 to 2.15 Å and 1 F at 2.15 Å", "Bader_charge_in_r²SCAN_e": 1.34, "against": "the line of Zn in the perfect crystal", "shift_eV": {"r²SCAN": 0.57, "HSE06": 0.58, "PBEsol": 0.54}, "agreement_between_methods": "The three methods agree on the sign. They span 0.04 eV, or 7% of their mean size.", "parts_in_r²SCAN_eV": {"initial_state": 0.5, "screening": 0.07}, "alignment_and_images_included_in_r²SCAN_eV": 0.26, "reference_sites_in_r²SCAN": [{"neighbours": "5 O at 1.97 to 2.34 Å", "Bader_charge_e": 1.33}]}], "structure_in_r²SCAN": {"shape": "One F lies on a 4-fold site of O, with 1 Zn at 2.15 Å, 3 In at 2.29 to 2.31 Å and 1 O at 2.78 Å. The site of O that holds F is of kind 3 of 4, which has 1 Zn at 1.98 Å and 3 In at 2.15 to 2.17 Å in the perfect crystal.", "largest_force_eV_per_Å": 0.02, "triplet_above_the_closed_shell_at_this_structure_and_k_point_eV": 2.58, "nearest_and_most_shifted_atoms": {"columns": "atom, x, y and z (Å from the defect's middle), Bader charge (e), and initial-state shift (eV; In 3d, O 1s and Zn 2p) from its own site in the perfect crystal, or for one of the defect's own atoms from its reference", "rows": ["F1 0.000 0.000 0.000 -0.81 –", "Zn2 0.024 0.014 2.151 +1.34 +0.50", "In3 -1.707 -0.988 -1.159 +1.95 +0.60", "In4 1.754 -0.979 -1.136 +1.95 +0.61", "In5 0.031 2.011 -1.143 +1.95 +0.60", "O6 1.657 0.956 -2.022 -1.27 +0.59", "O7 -1.591 0.938 -2.151 -1.29 +0.52", "O8 0.018 -1.850 -2.150 -1.29 +0.54", "O9 -1.660 -0.962 2.160 -1.30 +0.34", "O10 0.085 1.943 2.293 -1.30 +0.29", "O11 1.725 -0.903 2.294 -1.30 +0.29", "O12 -3.261 -0.013 0.031 -1.30 +0.34", "O13 -1.641 -2.824 0.036 -1.30 +0.33", "O14 -1.615 2.850 -0.068 -1.27 +0.35", "O15 1.662 -2.828 -0.063 -1.27 +0.36", "O16 3.324 0.012 0.059 -1.30 +0.33", "O17 0.109 0.060 4.295 -1.30 +0.48"]}, "primitive_cell_Å": ["6.6346 0.0248 0.0275", "-1.6479 2.8543 0.0000", "1.6985 0.9806 8.6074"], "supercell_matrix": [[-2, -3, 1], [0, 3, -1], [-1, -3, -1]], "nearest_image_Å": 13.2}, "run_times": ["r²SCAN relaxation in VASP, with core levels and a triplet's single point (168 atoms): 3,416 s on 16 vCPUs (AMD EPYC).", "r²SCAN relaxation of the perfect cell in VASP, with core levels (168 atoms): 1,183 s on 16 vCPUs (AMD EPYC).", "r²SCAN single point in VASP, and its Bader charges in critic2, 2 runs (168 atoms): 760 to 777 s each on 16 vCPUs (AMD EPYC).", "r²SCAN single points without a core hole and with each, in VASP, from a semilocal warm-up, 4 runs (168 atoms): 1,094 to 4,280 s each on 16 vCPUs (AMD EPYC, Intel Xeon).", "HSE06 single point without a core hole, in VASP, from a semilocal warm-up, 2 runs (168 atoms): 3,190 to 3,777 s each on 16 vCPUs (AMD EPYC).", "HSE06 single point with a core hole, in VASP, from a semilocal warm-up, 10 runs (168 atoms): 2,387 to 4,151 s each on 16 vCPUs (AMD EPYC, Intel Xeon).", "PBEsol single points without a core hole and with each, in VASP, from a semilocal warm-up, 4 runs (168 atoms): 609 to 3,202 s each on 16 vCPUs (AMD EPYC).", "PBEsol single point without a core hole, in VASP, from a semilocal warm-up (168 atoms): 293 s on 16 vCPUs (AMD EPYC)."]}